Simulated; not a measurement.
{"step": "cyclo[CH2CH2CHCHCH]* → CpH* + H*", "abbreviations": {"CpH": "cyclopentadiene, C5H6"}, "face": "ScSi(010)", "about": "Part of a network of reactions for the thermal atomic layer deposition of ScSi on itself. The slab was cut from the crystal at rev-vdW-DF2's lattice (a = 3.975, b = 9.870, c = 3.658 Å), and is 7.6 Å thick, with its lowest 50% of atoms held and Sc and Si outermost. In rev-vdW-DF2 it had the lowest surface energy of 26 endings of 9 low-index faces that aren't polar, each in its smallest cell, at chemical potentials midway between those of the film's equilibria with its two neighbouring solids. In rev-vdW-DF2's tests of this slab with Cl, CO and an adatom, a finer k-mesh than the energies' moved an energy of adsorption by up to 0.01 eV (0.6%), a wider cell (where the site was the same) by 0.007 eV (0.3%), and more held layers by 0.02 eV (1.1%), where the percentages are of those energies' mean size. Its low work function can bring the program's warning of density in the vacuum, but 7.5 Å more vacuum moved the energies of HN(CH₃)₂, CH₃ and Br by at most 0.001 eV (0.1% of their binding).", "method": "Plane-wave PAW DFT in our DFT code. rev-vdW-DF2 made the structures and vibrations, from starts that learned potentials proposed, and r²SCAN+rVV10, optB88-vdW and RPBE are single points on those structures. optB88-vdW is close kin to rev-vdW-DF2, so their agreement shows little, and RPBE has no dispersion, so it binds large fragments too weakly. A star marks what is adsorbed. Each fragment is alone in its cell on a clean face, where a film that grows is crowded and rough. Energies are electronic, with no zero-point energy unless they say so. The slab is Sc32Si32, with its lowest 32 atoms held, in a cell of 1.16 nm² by 25 Å, with a dipole correction. Its k-mesh is 2×2 shifted for structures and 3×3 for energies, which are extrapolated from a Gaussian smearing of 0.2 eV. Each energy had a search for lower electronic states. rev-vdW-DF2's also tested for a magnet, and the other methods have spin only where it found one. Wavenumbers are with the slab held still, so by the reduced mass the stretch of a bond to one of its atoms is too low, by up to about half where that atom is much the lighter. Reactants and products are each at their lowest found, and apart, from runs that aren't among those timed here. Atoms count as bonded within 1.22 times the sum of their covalent radii plus 0.1 Å, and hollows of different stacking aren't told apart.", "search": "The learned potential PET-MAD began 18 scans and 40 guesses with the bonds half made, and refined the lowest, which it also tried at 24 other places. Another learned potential climbed from 32 copies of the lowest tops. DFT tried 4 of the lowest paths, and a lower one may exist. Moves between sites and conformers are taken to be faster than the step. One calculator jumped between all these structures, which is the likely cause of any warning on its trajectory's energy.", "known_errors": ["Against 15 barriers of small molecules on Ru, Rh, Ir and NiAl, derived from measurements (three are those of functionals that match molecular beams, one of them RPBE), the mean absolute error was 0.41 eV (46% of the mean size) in rev-vdW-DF2, 0.50 (55%) in r²SCAN+rVV10, 0.35 (39%) in optB88-vdW and 0.16 (18%) in RPBE. On average rev-vdW-DF2 put the 7 from the gas 0.56 eV (77%) too low, the 5 splittings on the surface 0.29 eV (31%) too low and the 3 recombinations 0.28 eV (22%) too high. In rev-vdW-DF2, 29 differences between them of over 0.2 eV (0.87 on average) were 58% off, and 86% had the right sign. So rev-vdW-DF2 missed our pass mark (0.2 eV and 25%, with differences under 50% off and 85% right in sign). RPBE met it. Trends between faces are barely tested. No measured case had a halogen, a precursor or a large ligand, or was on Mo or a silicide.", "A random 162 steps were searched again on PET-MAD alone, about three times as hard and from another seed. In rev-vdW-DF2 its top was over 0.1 eV lower (about 14% of a typical barrier) in 24, and that much higher in 11. Only 10 of the lower ones were converged saddles that lead to the products, and those were at most 0.5 eV lower.", "As a test of the program alone, VASP made r²SCAN+rVV10 single points on the same structures for 1099 steps of smaller fragments without spin. Its barriers differed from our DFT code's by a mean 0.004 eV (0.6% of their mean size), and by at most 0.03."], "outcome": "The top is a saddle that was converged on DFT's forces, with a negative curvature along its mode. DFT relaxations from its two sides gave the structures before and after it. Those could stop at 0.05 eV/Å, so either may be a shelf and no true minimum.", "top_above_the_reactants_eV": {"rev-vdW-DF2": 0.77, "r²SCAN+rVV10": 0.9, "optB88-vdW": 0.83, "RPBE": 0.97, "range": "0.20 eV, 23% of their mean size (0.13 eV without RPBE)"}, "reaction_energy_eV": {"rev-vdW-DF2": 0.08, "r²SCAN+rVV10": 0.15, "optB88-vdW": 0.09, "RPBE": 0.34, "range": "0.26 eV, 158% of their mean size (0.07 eV without RPBE)", "signs": "agree"}, "rates": {"about": "By transition-state theory, at kT/h over the highest in free energy of the top and the two sides, with no tunnelling, diffusion or count of equivalent paths. Where two fragments meet, a constant is per site, and is to be multiplied by both coverages. The adsorbate's atoms vibrate harmonically on a rigid slab, with imaginary modes and those under 50 cm⁻¹ raised to that, which understates the entropy of what is loosely bound.", "°C": [200, 300, 400], "forward": {"rev-vdW-DF2_zero_point_change_to_the_top_eV": -0.17, "rev-vdW-DF2_prefactor_over_the_top_at_300_°C_per_s": "1.5e+12", "log10_rate_constant_per_s": {"rev-vdW-DF2": [5.8, 6.9, 7.8], "r²SCAN+rVV10": [4.3, 5.7, 6.7], "optB88-vdW": [5.1, 6.4, 7.3], "RPBE": [3.6, 5.2, 6.3], "range": [2.2, 1.7, 1.5], "range_without_RPBE": [1.5, 1.2, 1.1]}}, "backward": {"rev-vdW-DF2_zero_point_change_to_the_top_eV": 0.02, "rev-vdW-DF2_prefactor_over_the_top_at_300_°C_per_s": "4.3e+12", "log10_rate_constant_per_s": {"rev-vdW-DF2": [5.1, 6.4, 7.4], "r²SCAN+rVV10": [4.4, 5.8, 6.9], "optB88-vdW": [4.5, 6.0, 7.0], "RPBE": [5.7, 7.0, 7.8], "range": [1.3, 1.2, 0.9], "range_without_RPBE": [0.7, 0.6, 0.5]}}}, "in_rev-vdW-DF2": {"apart": {"cyclo[CH2CH2CHCHCH]*": "C to 1 Sc (×2)", "CpH*": "C to 1 Sc (×3); C to 2 Sc", "H*": "H to 2 Sc"}, "along_the_path": {"before": {"eV_against_the_top_on_the_structures_mesh": -0.72, "parting_C5–H6_Å": 1.12, "bonded": "C to 1 Sc (×2); C to 2 Sc"}, "top": {"eV_against_the_top_on_the_structures_mesh": 0.0, "parting_C5–H6_Å": 1.86, "bonded": "C to 1 Sc (×3); H to 2 Sc; C to 2 Sc"}, "after": {"eV_against_the_top_on_the_structures_mesh": -0.04, "parting_C5–H6_Å": 2.31, "bonded": "C to 1 Sc (×3); H to 2 Sc; C to 2 Sc"}}, "at_the_top": {"bonds_to_the_slab_Å": {"C1–Sc(s)": [2.45], "C3–Sc(s)": [2.44], "C5–Sc(s)": [2.59], "H6–Sc(s)": [1.99, 2.18], "C11–Sc(s)": [2.51, 2.56]}, "own_bonds_Å": {"C1–C3": 1.41, "C3–C5": 1.43, "C5–C8": 1.52, "C1–C11": 1.46, "C8–C11": 1.54}, "bader_charge_e": -1.24, "bader_charges_e": {"C1": -0.17, "C3": -0.16, "C5": -0.12, "C8": 0.04, "C11": -0.36}, "work_function_eV": {"clean": 2.93, "with_it": 3.16}, "d_band_centre_of_the_bonded_atoms_when_clean_eV": 1.38, "largest_move_of_a_slab_atom_Å": 0.42, "wavenumbers_cm-1": "548i 79 97 112 203 249 283 400 503 556 651 681 769 773 848 870 899 941 966 992 1034 1043 1112 1161 1225 1229 1273 1355 1383 1418 2801 2833 2890 3084 3102 3124", "structure_Å": "C1 0.00 0.00 2.42; H2 -0.80 0.73 2.46; C3 -0.12 -1.37 2.74; H4 -1.06 -1.89 2.93; C5 1.17 -1.96 2.72; H6 1.73 -2.56 1.05; H7 1.36 -2.96 3.13; C8 2.18 -0.84 2.84; H9 2.38 -0.60 3.91; H10 3.16 -1.07 2.36; C11 1.41 0.29 2.13; H12 1.71 1.34 2.36; Sc(s) 0.40 -1.25 0.36; Sc(s) 3.06 -3.95 0.03; Sc(s) 2.55 1.29 0.14"}}, "run_times": ["a search for a fragment's poses with the learned potential PET-MAD (76 atoms): 685 s on 16 vCPUs (Intel Xeon).", "a search for a step's saddles with the learned potential PET-MAD (76 atoms): 841 s on 16 vCPUs (AMD EPYC).", "rev-vdW-DF2 search for a saddle and its ends in our DFT code, with the learned potential PET-MAD choosing the steps, 2 runs (76 atoms): 793 to 1,141 s each on 16 vCPUs (AMD EPYC, Intel Xeon).", "rev-vdW-DF2 relaxation of a slab in our DFT code (64 atoms): 66 s on 16 vCPUs (Intel Xeon).", "rev-vdW-DF2 single point on a slab in our DFT code, with a search for lower electronic states, 3 runs (64 to 76 atoms): 26 to 357 s each on 16 vCPUs (AMD EPYC, Intel Xeon).", "r²SCAN+rVV10 single point on a slab in our DFT code, with a search for lower electronic states, 2 runs (64 to 76 atoms): 99 to 141 s each on 16 vCPUs (AMD EPYC).", "optB88-vdW single point on a slab in our DFT code, with a search for lower electronic states, 2 runs (64 to 76 atoms): 34 to 155 s each on 16 vCPUs (AMD EPYC, Intel Xeon).", "RPBE single point on a slab in our DFT code, with a search for lower electronic states, 2 runs (64 to 76 atoms): 41 to 48 s each on 16 vCPUs (AMD EPYC, Intel Xeon).", "searches for saddles and their ends with a learned potential, and not DFT (76 atoms): 22 s on one shared H100.", "rev-vdW-DF2 force constants of an adsorbate by finite differences in our DFT code, 2 runs (76 atoms): 517 to 556 s each on 16 vCPUs (AMD EPYC)."]}